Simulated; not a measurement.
{"formula": "Si", "crystal": "Si", "space_group": "Fd-3m", "property": "how much a point defect lowers the lattice thermal conductivity", "of": {"defect": "Cu between the atoms", "charge": 1, "unpaired_electrons": 0, "masses_amu": {"Cu": 63.5}, "1e20_per_cm3_as_percent_of_the_atoms": 0.2}, "series": ["Defects between the atoms in Si, at a charge of +1, as scatterers of heat", "Cu between the atoms in Si, at each charge, as a scatterer of heat", "Cu between the atoms in different crystals, at a charge of +1, as a scatterer of heat"], "method": {"programs": "VASP 6.6.1 for the forces, phono3py 4.13 for three-phonon scattering and the Boltzmann equation, FourPhonon 1.3 for four-phonon scattering, and our own scripts for the sum over the three lowest branches, isotope scattering (by Tamura's formula), relaxations, force constants and T-matrix", "steps": ["The defect's spin and starting structure were taken from a separate search of ours in VASP, among several structures.", "It was relaxed in r²SCAN in supercells of 64 and 216 sites, and from r²SCAN's structure in HSE06 and in PBEsol in 64, each at that method's own lattice constants, in a uniform background charge. Since one k-point can distort a defect in the small supercell, r²SCAN relaxed it there with 4 symmetric ones, and the force that one alone then leaves was taken out of the other two methods' relaxations. Its distances and stretching constants are given for the large supercell in r²SCAN, and for the small one in the other two.", "In each of those, force constants were calculated for the guest and its first neighbours, and for any far-moved or spin-bearing atoms and their neighbours, by moves of ±0.02 Å, with symmetry used for equivalent atoms. HSE06 and PBEsol take the change from the small supercell to the large one from r²SCAN. Further out, to about 11 Å, the change in the force constants comes from the defect's strain and the pure crystal's third-order constants.", "Each phonon's rate of scattering is the T-matrix's, which holds to all orders for one defect in an endless crystal (after Mingo and others, 2010). It's averaged over the defect's orientations, multiplied by the concentration, and added to the phonon's other rates. A rate that is given for a frequency is a weighted mean over the phonons within about 12% of it, each scaled to it as the fourth power (or within about 20% and as the square, for the pure crystal's). So near a sharp resonance it can be far from the rate at that very frequency. Mass and bonds interfere, so their separate parts don't add up to the whole. A resonance here is a frequency at which one scattering channel's phase shift rises through an odd multiple of π/2, where that channel scatters as strongly as it can. It may be sharp or very broad, and is counted only if the shift goes on by at least 0.1π before it falls back. The shifts are found with the crystal's spectrum smoothed over about 0.2% of its highest frequency, so a resonance that needs a sharper feature of that spectrum, such as a flat band's edge, isn't counted. In 200 tests on coarser grids of frequencies and wavevectors, 96% gave the same result within 3%. In the others the lowest resonance moved by up to 60%, or was found on only one grid.", "The pure crystal was relaxed in each method, at 0 K and with no thermal expansion. HSE06's was relaxed in r²SCAN with the hybrid's change in the forces and stress added, as found in a supercell of 64 atoms.", "Its harmonic force constants come from moving each atom by ±0.02 Å, in r²SCAN in a supercell of 216 atoms. HSE06's and PBEsol's are those, plus the method's own difference from r²SCAN in 64 atoms. Each supercell has one k-point, away from Γ, and a cutoff of 420 eV.", "Its third- and fourth-order constants were fitted to the forces in small, randomly shaken supercells, in r²SCAN and in PBEsol. HSE06 has no fit of its own. It takes r²SCAN's, with the third order multiplied by 1.02, the ratio of the two methods' cubic forces in one shaken supercell.", "The conductivity is the lattice's alone, with three-phonon, four-phonon and natural isotope scattering, and is a mean over directions unless one is named. Relaxation times were summed over a mesh of 29,791 wavevectors, except in the three lowest branches, which our own script summed over 6,000 distinct ones that crowd towards Γ. There the three- and four-phonon rates are interpolated, with the three-phonon ones near Γ calculated on meshes two and four times as fine. For longer waves than were calculated, both are taken to fall as the square of the frequency. What the full solution of the Boltzmann equation adds to the relaxation times' result was taken from a mesh of 9,261 wavevectors, and the tunnelling between branches was added."], "known_error": "This method missed our pass mark against measurements at 300 K. For 11 impurities that give few free carriers, r²SCAN's added thermal resistivity is typically off by a factor of 1.6, either way, where the mark was 1.5. The worst three are off by 2.5 to 3, and the conductivity itself typically by 22%. Of 21 pairs of their samples that differ clearly, 15 are in the right order. A twelfth impurity gave no result. No interstitial is in that check. It's much worse for dopants that give free carriers. For five in Si, 3C-SiC and GaN, the measured added resistivity is typically four times r²SCAN's, and can be far more, probably because the carriers' own scattering is left out. So these values aren't those of a crystal with that many free carriers. The change in the force constants is cut off beyond the nearest atoms, in every method alike. Against r²SCAN's own forces for a frozen sound wave, on ten dopants, that put the bonds' part of the scattering off by about 10% in the middle of the acoustic band, and by a typical factor of 1.5 (2.7 at worst) at the lowest frequencies tested, either way. Against published calculations of 12 defects, r²SCAN's added resistivity is within 40% for nine. For three shallow dopants it's about two to four times smaller than theirs, which we haven't explained."}, "results": {"r²SCAN": {"mean_conductivity_at_300_K_without_free_carriers_W_per_m_K": {"pure": 159, "1e17 per cm³": 158, "1e18 per cm³": 152, "1e19 per cm³": 132, "1e20 per cm³": 77.5, "1e21 per cm³": 26.1}, "defects_per_cm3_that_lower_it_by": {"a tenth": 4.2e+18, "half": 9.4e+19}, "with_1e20_defects_per_cm3": {"fall_at_300_K_percent": 51, "added_thermal_resistivity_at_300_K_m_K_per_kW": 6.6, "conductivity_at_300_K_with_part_of_the_scattering_W_per_m_K": {"the change of the bonds alone, as if the guest had no mass": 115}, "other_conductivities_W_per_m_K": {"at 200 K": {"pure": 285, "with_defects": 108}, "at 400 K": {"pure": 110, "with_defects": 61.8}, "at 600 K": {"pure": 67.1, "with_defects": 43.9}, "with boundaries that limit free paths to 20 nm, at 300 K": {"pure": 17.9, "with_defects": 14.6}, "with boundaries that limit free paths to 100 nm, at 300 K": {"pure": 46.2, "with_defects": 30.2}, "with boundaries that limit free paths to 1000 nm, at 300 K": {"pure": 95.0, "with_defects": 47.8}}, "below_which_half_of_the_heat_is_carried_by_relaxation_times_at_300_K": {"frequency_THz": {"pure": 3.1}, "free_path_nm": {"pure": 370}}, "mean_scattering_rates_of_phonons_at_300_K_per_ns": {"1 THz": {"by_the_defects": 0.33, "by_their_bonds_alone": 0.021, "in_the_pure_crystal": 0.95}, "1.5 THz": {"by_the_defects": 8.0, "by_their_bonds_alone": 0.12, "in_the_pure_crystal": 2.5}, "2 THz": {"by_the_defects": 510, "by_their_bonds_alone": 0.54, "in_the_pure_crystal": 5.5}, "3 THz": {"by_the_defects": 18, "by_their_bonds_alone": 21, "in_the_pure_crystal": 14}, "4 THz": {"by_the_defects": 56, "by_their_bonds_alone": 78, "in_the_pure_crystal": 41}, "6 THz": {"by_the_defects": 73, "by_their_bonds_alone": 23, "in_the_pure_crystal": 53}}}, "lowest_resonance": {"frequency_THz": 1.9}, "the_guest's_neighbours": [{"to": "4 Si", "distance_Å": 2.42, "stretching_constant_eV_per_Å2": 3.0}, {"to": "6 Si", "distance_Å": 2.74, "stretching_constant_eV_per_Å2": 0.7}], "principal_stiffnesses_against_moving_that_atom_alone_eV_per_Å2": {"Cu": [2.6, 2.6, 2.6]}}, "HSE06": {"mean_conductivity_at_300_K_without_free_carriers_W_per_m_K": {"pure": 167, "1e17 per cm³": 166, "1e18 per cm³": 160, "1e19 per cm³": 138, "1e20 per cm³": 80.9, "1e21 per cm³": 28.0}, "defects_per_cm3_that_lower_it_by": {"a tenth": 3.6e+18, "half": 9.1e+19}, "with_1e20_defects_per_cm3": {"fall_at_300_K_percent": 52, "added_thermal_resistivity_at_300_K_m_K_per_kW": 6.4, "conductivity_at_300_K_with_part_of_the_scattering_W_per_m_K": {"the change of the bonds alone, as if the guest had no mass": 130}, "other_conductivities_W_per_m_K": {"at 200 K": {"pure": 302, "with_defects": 114}, "at 400 K": {"pure": 116, "with_defects": 64.3}, "at 600 K": {"pure": 70.9, "with_defects": 45.7}, "with boundaries that limit free paths to 20 nm, at 300 K": {"pure": 18.1, "with_defects": 14.6}, "with boundaries that limit free paths to 100 nm, at 300 K": {"pure": 46.6, "with_defects": 29.9}, "with boundaries that limit free paths to 1000 nm, at 300 K": {"pure": 97.0, "with_defects": 47.3}}, "below_which_half_of_the_heat_is_carried_by_relaxation_times_at_300_K": {"frequency_THz": {"pure": 3.0}, "free_path_nm": {"pure": 440}}, "mean_scattering_rates_of_phonons_at_300_K_per_ns": {"1 THz": {"by_the_defects": 0.26, "by_their_bonds_alone": 0.011, "in_the_pure_crystal": 0.88}, "1.5 THz": {"by_the_defects": 4.0, "by_their_bonds_alone": 0.065, "in_the_pure_crystal": 2.3}, "2 THz": {"by_the_defects": 390, "by_their_bonds_alone": 0.26, "in_the_pure_crystal": 5.0}, "3 THz": {"by_the_defects": 24, "by_their_bonds_alone": 7.2, "in_the_pure_crystal": 13}, "4 THz": {"by_the_defects": 58, "by_their_bonds_alone": 50, "in_the_pure_crystal": 39}, "6 THz": {"by_the_defects": 77, "by_their_bonds_alone": 22, "in_the_pure_crystal": 56}}}, "lowest_resonance": {"frequency_THz": 2.1}, "the_guest's_neighbours": [{"to": "4 Si", "distance_Å": 2.43, "stretching_constant_eV_per_Å2": 3.1}, {"to": "6 Si", "distance_Å": 2.74, "stretching_constant_eV_per_Å2": 0.8}], "principal_stiffnesses_against_moving_that_atom_alone_eV_per_Å2": {"Cu": [2.8, 2.8, 2.8]}}, "PBEsol": {"mean_conductivity_at_300_K_without_free_carriers_W_per_m_K": {"pure": 127, "1e17 per cm³": 126, "1e18 per cm³": 122, "1e19 per cm³": 105, "1e20 per cm³": 62.6, "1e21 per cm³": 22.8}, "defects_per_cm3_that_lower_it_by": {"a tenth": 3.7e+18, "half": 9.5e+19}, "with_1e20_defects_per_cm3": {"fall_at_300_K_percent": 51, "added_thermal_resistivity_at_300_K_m_K_per_kW": 8.1, "conductivity_at_300_K_with_part_of_the_scattering_W_per_m_K": {"the change of the bonds alone, as if the guest had no mass": 95.7}, "other_conductivities_W_per_m_K": {"at 200 K": {"pure": 231, "with_defects": 88.6}, "at 400 K": {"pure": 87.3, "with_defects": 49.2}, "at 600 K": {"pure": 52.9, "with_defects": 34.6}, "with boundaries that limit free paths to 20 nm, at 300 K": {"pure": 15.3, "with_defects": 12.4}, "with boundaries that limit free paths to 100 nm, at 300 K": {"pure": 36.2, "with_defects": 23.7}, "with boundaries that limit free paths to 1000 nm, at 300 K": {"pure": 73.1, "with_defects": 36.6}}, "below_which_half_of_the_heat_is_carried_by_relaxation_times_at_300_K": {"frequency_THz": {"pure": 2.6}, "free_path_nm": {"pure": 540}}, "mean_scattering_rates_of_phonons_at_300_K_per_ns": {"1 THz": {"by_the_defects": 0.43, "by_their_bonds_alone": 0.026, "in_the_pure_crystal": 1.1}, "1.5 THz": {"by_the_defects": 13, "by_their_bonds_alone": 0.16, "in_the_pure_crystal": 2.8}, "2 THz": {"by_the_defects": 330, "by_their_bonds_alone": 0.83, "in_the_pure_crystal": 6.3}, "3 THz": {"by_the_defects": 34, "by_their_bonds_alone": 110, "in_the_pure_crystal": 21}, "4 THz": {"by_the_defects": 57, "by_their_bonds_alone": 53, "in_the_pure_crystal": 66}, "6 THz": {"by_the_defects": 81, "by_their_bonds_alone": 40, "in_the_pure_crystal": 84}}}, "lowest_resonance": {"frequency_THz": 1.8}, "the_guest's_neighbours": [{"to": "4 Si", "distance_Å": 2.43, "stretching_constant_eV_per_Å2": 3.0}, {"to": "6 Si", "distance_Å": 2.73, "stretching_constant_eV_per_Å2": 0.7}], "principal_stiffnesses_against_moving_that_atom_alone_eV_per_Å2": {"Cu": [2.7, 2.7, 2.7]}}}, "agreement": "At 300 K, 1e20 of these defects per cm³ lower the mean conductivity by 51% in r²SCAN, 52% in HSE06 and 51% in PBEsol. So the methods roughly agree on the added resistivity, whose largest value is 1.27 times the smallest. The lowest resonance is at 1.9 THz in r²SCAN, 2.1 THz in HSE06 and 1.8 THz in PBEsol.", "structure": {"host": {"cell_in_Å": {"r²SCAN": {"a": 5.44}, "HSE06": {"a": 5.432}, "PBEsol": {"a": 5.436}}, "sites_in_r²SCAN": [["Si", "8a", 0.125, 0.125, 0.125]], "origin_choice": 2, "starting_structure": "a measured one from the Crystallography Open Database"}, "the_guest's_place_in_r²SCAN_as_fractions_of_the_cell": [0.875, 0.375, 0.875], "nearby_atoms_in_r²SCAN_in_Å_from_the_guest_with_x_along_a_and_y_in_the_plane_of_a_and_b": [["Cu", 0.0, 0.0, 0.0], ["Si", -1.4, 1.4, 1.4], ["Si", 1.4, -1.4, 1.4], ["Si", 1.4, 1.4, -1.4], ["Si", -1.4, -1.4, -1.4], ["Si", 2.74, 0.0, 0.0], ["Si", 0.0, 0.0, 2.74], ["Si", 0.0, -2.74, 0.0], ["Si", 0.0, 2.74, 0.0], ["Si", 0.0, 0.0, -2.74], ["Si", -2.74, 0.0, 0.0]]}, "notes": {"on all the methods": ["These values are for this defect alone, spread at random, with no clusters or precipitates. The higher concentrations may be far more than the crystal can dissolve.", "A charged defect comes with free carriers or with other defects that balance its charge, and their own scattering is left out, as is any heat that carriers conduct. For a shallow dopant, the free carriers can scatter more than the dopant does.", "Spin–orbit coupling is left out.", "In r²SCAN, the added resistivity at 1e20 per cm³ changes by 2.3% without the finest mesh of wavevectors, by relaxation times.", "The pure crystal's own force constants and scattering rates were calculated once beforehand, in 83 core-hours, which the runs below leave out.", "VASP prints its BRMIX warning once in a charged cell's first, rough run, since that starts from neutral atoms' density. That one is harmless."], "on r²SCAN": ["The guest is held so loosely that it would move by 0.15 Å (root mean square) along its softest direction at 300 K, against 0.07 Å in the pure crystal. Harmonic force constants describe that poorly, so these values are rough.", "Left free, it lost some of the symmetry of r²SCAN's structure in the small supercell, but gained under 1 meV by that. The single k-point lacks that symmetry too and is the likely cause, so it was relaxed again with the symmetry held, and that is the structure used."]}, "run_times": ["r²SCAN relaxation in VASP, 3 runs (65 to 217 atoms): 599 to 1,376 s each on 32 vCPUs (AMD EPYC, Intel Xeon).", "r²SCAN relaxation in VASP (65 atoms): 495 s on 16 vCPUs (AMD EPYC).", "r²SCAN force constants in VASP (65 atoms): 1,035 s on 16 vCPUs (AMD EPYC).", "the change in the force constants, and the supercell's stability, 4 runs: 1 to 2 s each on 4 vCPUs (AMD EPYC).", "r²SCAN force constants in VASP, 3 runs (217 atoms): 784 to 1,652 s each on 32 vCPUs (AMD EPYC, Intel Xeon).", "the T-matrix, and the Boltzmann equation in phono3py, 3 runs: 263 to 266 s each on 16 vCPUs (Intel Xeon).", "the scattering's phase shifts, for any resonances, 3 runs: 70 to 89 s each on 16 vCPUs (AMD EPYC, Intel Xeon).", "HSE06 relaxation in VASP (65 atoms): 385 s on 16 vCPUs (Intel Xeon).", "HSE06 force constants in VASP (65 atoms): 1,418 s on 16 vCPUs (AMD EPYC).", "PBEsol relaxation in VASP (65 atoms): 42 s on 16 vCPUs (AMD EPYC).", "PBEsol force constants in VASP (65 atoms): 217 s on 16 vCPUs (Intel Xeon)."]}